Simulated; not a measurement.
{"series": "Guests making the same hops into vacancies of amorphous Ru₇₂B₂₈, in which only the guest changes", "guest": "Sn", "host": "amorphous Ru₇₂B₂₈", "what": "One Sn atom on a site of Ru, hopping into a vacancy of that site's element beside it. A real glass needn't diffuse by vacancies, which can close up, above all when it's warm.", "method": "Plane-wave PAW DFT in our DFT code, in neutral cells at the host's own lattice, with a Gaussian smearing of 0.1 eV and no vibrational terms. r²SCAN relaxed the atoms to about 0.025 eV/Å, and ran climbing-image elastic bands to 0.06, at the one k-point (¼, ¼, ¼) and without the program's default test that a top has only one unstable direction. Its energies are single points with a search for lower electronic states, on a shifted 2×2×2 mesh, with a smooth cutoff centred on 510 eV, and are extrapolated to no smearing. PBEsol and RPBE have the same structures, scaled to the host's volume in that functional, with no relaxation or search of their own, so a very low barrier can come out negative. They start from r²SCAN's state, or for a foreign guest from V to Ni afresh, with a moment on it.", "search": "The learned potential PET-MAD-S 1.6 tried 24 random vacancies, each with up to three of its nearest like atoms. 24 stayed open at both ends of a hop with a barrier, and each took its easiest such hop. r²SCAN ran 12 of them for the host's own atom, and these are among those that it confirmed. So they aren't a fair sample of all its sites, and probably favour that atom over a guest. A guest starts from that atom's band. The potential also relaxed three bowed paths for it, and r²SCAN ran the lowest that went another way, if that was about as low. Other neighbours' hops, and the vacancy's way back round the guest, weren't tried.", "definitions": "The substitution energy is that of exchanging a host atom for the guest, with both elements as reservoirs. It and the binding count from any lower state to which the host relaxed once its atom was put back (host_settled_by_eV). A vacancy's formation energy is against its own element too. The binding is positive where the guest makes the vacancy cheaper to form. The barrier is the path's top over its start. The activation over the host's own atom is the guest's barrier, less that atom's on the same hop and less the binding. An element's reference is its crystal, relaxed in each functional: white (β) Sn; hexagonal close-packed Ru. A rate is (kT/h) exp(−barrier/kT), with that prefactor assumed, for a guest that is already at the start. It ignores the hop back, and so is no rate of diffusion. Neighbours lie within 0.45 Å of the sum of the two covalent radii. Charges and volumes are Bader's, and are null where the program warned of unstable basins at or beside the guest, and for Be, whose charges proved erratic. Moments are Hirshfeld's, and in a host that is otherwise no magnet a small one on the cell alone may be an artefact. atoms_near lists those within 3.6 Å of the guest, by their x, y and z from it in Å. band is at the one k-point, and gives each image's distance of the guest from its start in Å, and its energy in eV. Of the other bands, an unfinished one was usually stopped as too high, so its top is no saddle, and one to no well ends under 0.05 eV below its top. band's_warnings are the program's own codes. estimated_change_at_a_relaxed_volume_eV comes from the pressures and the bulk modulus, and isn't included in any value.", "lab_check": "This missed its check. In 16 cases in Pd–Cu–Si and Fe–Ni–B glasses, changes between guests in the main method's mean activation over the host's own atom were set against those in measured activation energies of diffusion (as tabulated by Faupel et al., Rev. Mod. Phys., 2003). They were off by a mean of 0.92 eV, or 105% of their measured size, and 20 of the 45 over 0.3 eV had the right sign. No barrier, binding, substitution energy or vacancy's energy was checked by itself.", "known_errors": "Sites differ, and one guest's barriers in one host scatter by a median 60% of their mean. A missed path leaves a barrier too high. Twice as many bowed paths from another seed moved 48 barriers by a mean of 0.000 eV (0.0% of their mean size). Going from the one k-point to the mesh moved 1309 barriers of voids and vacancies by a mean of 0.05 eV (5% of their mean size), and a 3×3×3 mesh then moved 16 voids' barriers by a mean of 0.02 eV (1% of their mean size). VASP's r²SCAN, on the same structures, differed from 23 barriers by a mean of 0.005 eV (0.5% of their mean size). The test of a top's order left 13 voids' barriers unchanged, 12 of them in metallic glasses. Three more, in trial cells of nitrides, gave no comparison, as the repeat found a lower start. No larger cell was tried.", "the_host": {"cells": "3 periodic cells with no surface, chosen from four or five for a low energy and no strong Bragg peak, though so small a cell can be partly ordered or demixed. Learned potentials quenched them from the melt (NEP89, under 1 GPa, at about 10, 40 and 600 K/ps). The learned PET-MAD-S 1.6 annealed each briefly and kept whichever of 270 or more local disturbances, swaps of unlike atoms among them, lowered it, and r²SCAN relaxed it to about zero stress. Such a glass can still settle further, and a deposited film can be more porous, less pure or crystalline.", "atoms_in_a_cell": {"B": 30, "Ru": 78}, "in_r²SCAN_without_spin": {"density_g_cm3": 10.73, "one_cell's_rough_bulk_modulus_GPa": 310, "states_at_the_Fermi_level_per_eV_and_atom": 0.76, "mean_Bader_charges_e": {"B": -0.12, "Ru": 0.05}}}, "over_the_hops": {"on_Ru_sites": {"substitution_energy_eV": {"count": 4, "mean": {"r²SCAN": 0.4, "PBEsol": 0.49, "RPBE": 0.51}, "r²SCAN's_range": [0.09, 0.74], "r²SCAN's_standard_error": 0.14, "methods'_agreement_beyond_0.05_eV": {"on_each_member's_sign": {"agree": 4, "disagree": 0}, "on_each_pair's_order": {"agree": 6, "disagree": 0}}}, "binding_to_the_vacancy_eV": {"count": 3, "mean": {"r²SCAN": 0.46, "PBEsol": 0.5, "RPBE": 0.46}, "r²SCAN's_range": [0.2, 0.76], "r²SCAN's_standard_error": 0.16, "methods'_agreement_beyond_0.05_eV": {"on_each_member's_sign": {"agree": 3, "disagree": 0}, "on_each_pair's_order": {"agree": 3, "disagree": 0}}}, "barrier_eV": {"count": 1, "mean": {"r²SCAN": 0.53, "PBEsol": 0.46, "RPBE": 0.46}, "methods'_agreement_beyond_0.05_eV": {"on_each_member's_sign": {"agree": 1, "disagree": 0}}}, "activation_over_the_host's_own_atom_eV": {"count": 1, "mean": {"r²SCAN": -1.37, "PBEsol": -1.54, "RPBE": -1.33}, "methods'_agreement_beyond_0.05_eV": {"on_each_member's_sign": {"agree": 1, "disagree": 0}}}}}, "hops": [{"hop": 1, "cell": 1, "between_sites_of": "Ru", "no_barrier": "The guest hardly rests at its start, as its path rises by under 0.05 eV, on the band or in the single points.", "no_binding": "The pair falls from its start with hardly any barrier, so that is no resting place.", "doubts": ["Some of these results are doubtful; see the notes after them."], "substitution_energy_eV": {"r²SCAN": 0.5, "PBEsol": 0.62, "RPBE": 0.61}, "barrier_of_the_host's_own_atom_eV": {"r²SCAN": 0.53, "PBEsol": 0.41, "RPBE": 0.45}, "vacancy's_formation_energy_with_no_guest_eV": {"r²SCAN": 1.32, "PBEsol": 1.59, "RPBE": 1.26}, "in_r²SCAN": {"with_no_vacancy": {"distance_from_the_site_Å": 0.1, "neighbours": {"B": {"count": 1, "shortest_Å": 2.37, "mean_Å": 2.37}, "Ru": {"count": 9, "shortest_Å": 2.63, "mean_Å": 2.76}}, "charge_e": 0.69, "volume_Å³": 14.7, "moment_μB": 0.0}, "at_the_start": {"neighbours": {"B": {"count": 1, "shortest_Å": 2.42, "mean_Å": 2.42}, "Ru": {"count": 9, "shortest_Å": 2.62, "mean_Å": 2.95}}, "charge_e": 0.81, "volume_Å³": 16.8, "moment_μB": 0.0, "atoms_near": "B 0.92 1.67 1.50; Ru -1.96 -1.56 -0.76; Ru -0.41 1.17 -2.43; B -1.36 2.29 -0.86; Ru 1.57 -0.73 2.20; Ru 2.69 1.14 0.35; B -0.99 -2.68 0.78; Ru 0.86 2.82 -0.34; Ru -0.70 0.81 2.79; Ru -2.49 -0.69 1.75; Ru -0.20 -1.70 -2.66; B 0.77 -2.81 1.31; Ru -2.99 0.90 -0.90; B 1.99 -2.18 -1.66; Ru 2.61 -2.26 0.31; Ru 0.25 -3.44 -0.74; Ru 2.39 1.49 -2.14"}}, "notes_on_the_results": {"doubts": ["At the start, a host atom lies over 1 Å from its place in the hop of the host's own atom."]}}, {"hop": 2, "cell": 1, "between_sites_of": "Ru", "no_barrier": "From both sites the guest relaxed to within 1 Å of one place, so it makes no hop between them.", "substitution_energy_eV": {"r²SCAN": 0.09, "PBEsol": 0.16, "RPBE": 0.2}, "binding_to_the_vacancy_eV": {"r²SCAN": 0.43, "PBEsol": 0.48, "RPBE": 0.45}, "barrier_of_the_host's_own_atom_eV": {"r²SCAN": 0.56, "PBEsol": 0.57, "RPBE": 0.46}, "vacancy's_formation_energy_with_no_guest_eV": {"r²SCAN": 1.85, "PBEsol": 2.08, "RPBE": 1.79}, "in_r²SCAN": {"with_no_vacancy": {"distance_from_the_site_Å": 0.2, "neighbours": {"B": {"count": 1, "shortest_Å": 2.55, "mean_Å": 2.55}, "Ru": {"count": 11, "shortest_Å": 2.59, "mean_Å": 2.82}}, "charge_e": 0.7, "volume_Å³": 14.4, "moment_μB": 0.0}, "at_the_start": {"neighbours": {"B": {"count": 1, "shortest_Å": 2.55, "mean_Å": 2.55}, "Ru": {"count": 9, "shortest_Å": 2.61, "mean_Å": 2.86}}, "charge_e": 0.74, "volume_Å³": 16.3, "moment_μB": 0.0, "atoms_near": "B -1.20 -1.60 -1.58; Ru 2.17 1.26 -0.73; Ru 0.01 -0.99 2.45; Ru -1.87 1.02 1.69; B -1.83 0.01 -2.02; Ru 0.33 -0.30 -2.69; Ru 1.36 1.76 1.80; Ru -2.81 -0.84 -0.29; Ru -1.98 1.93 -1.05; B 2.95 -0.32 0.60; Ru -1.19 -2.84 0.29; Ru -0.19 3.13 0.23; B 2.17 -1.73 1.62; B 2.35 -0.67 -2.26; B -0.32 1.03 3.27; Ru 0.30 2.56 -2.43"}}}, {"hop": 3, "cell": 2, "between_sites_of": "Ru", "no_barrier": "From both sites the guest relaxed to within 1 Å of one place, so it makes no hop between them.", "substitution_energy_eV": {"r²SCAN": 0.28, "PBEsol": 0.32, "RPBE": 0.41}, "binding_to_the_vacancy_eV": {"r²SCAN": 0.76, "PBEsol": 0.77, "RPBE": 0.72}, "barrier_of_the_host's_own_atom_eV": {"r²SCAN": 0.37, "PBEsol": 0.34, "RPBE": 0.35}, "vacancy's_formation_energy_with_no_guest_eV": {"r²SCAN": 1.36, "PBEsol": 1.6, "RPBE": 1.32}, "in_r²SCAN": {"with_no_vacancy": {"distance_from_the_site_Å": 0.0, "neighbours": {"B": {"count": 1, "shortest_Å": 2.51, "mean_Å": 2.51}, "Ru": {"count": 10, "shortest_Å": 2.57, "mean_Å": 2.72}}, "charge_e": 0.73, "volume_Å³": 13.8, "moment_μB": 0.0}, "at_the_start": {"neighbours": {"B": {"count": 1, "shortest_Å": 2.42, "mean_Å": 2.42}, "Ru": {"count": 9, "shortest_Å": 2.62, "mean_Å": 2.75}}, "charge_e": 0.74, "volume_Å³": 15.2, "moment_μB": 0.0, "atoms_near": "B -2.00 0.84 -1.08; Ru -0.44 -2.33 1.11; Ru 1.61 -0.68 1.97; Ru 2.06 0.35 -1.67; Ru -0.28 1.96 -1.87; Ru 1.60 -2.16 -0.57; Ru -2.63 -0.47 0.73; Ru -1.73 2.13 0.60; Ru 2.12 1.82 0.53; Ru 0.37 1.71 2.33; B 0.11 0.15 -3.10; B -1.88 0.94 2.31; B -2.75 -0.73 -1.39; Ru -0.82 -0.56 3.24"}}}, {"hop": 4, "cell": 3, "between_sites_of": "Ru", "doubts": ["Some of these results are doubtful; see the notes after them."], "barrier_eV": {"r²SCAN": 0.53, "PBEsol": 0.46, "RPBE": 0.46}, "end_over_start_eV": {"r²SCAN": 0.04, "PBEsol": -0.04, "RPBE": 0.04}, "substitution_energy_eV": {"r²SCAN": 0.74, "PBEsol": 0.87, "RPBE": 0.81}, "binding_to_the_vacancy_eV": {"r²SCAN": 0.2, "PBEsol": 0.26, "RPBE": 0.22}, "activation_over_the_host's_own_atom_eV": {"r²SCAN": -1.37, "PBEsol": -1.54, "RPBE": -1.33}, "barrier_of_the_host's_own_atom_eV": {"r²SCAN": 1.7, "PBEsol": 1.74, "RPBE": 1.56}, "vacancy's_formation_energy_with_no_guest_eV": {"r²SCAN": 1.11, "PBEsol": 1.45, "RPBE": 1.13}, "log10_of_the_hop's_rate_per_s": {"100 °C": {"r²SCAN": 5.8, "PBEsol": 6.6, "RPBE": 6.7, "spread": 0.9}, "400 °C": {"r²SCAN": 9.2, "PBEsol": 9.7, "RPBE": 9.7, "spread": 0.5}}, "in_r²SCAN": {"with_no_vacancy": {"distance_from_the_site_Å": 0.3, "neighbours": {"B": {"count": 2, "shortest_Å": 2.5, "mean_Å": 2.54}, "Ru": {"count": 10, "shortest_Å": 2.58, "mean_Å": 2.83}}, "charge_e": 0.83, "volume_Å³": 14.2, "moment_μB": 0.0}, "at_the_start": {"neighbours": {"B": {"count": 2, "shortest_Å": 2.41, "mean_Å": 2.47}, "Ru": {"count": 9, "shortest_Å": 2.55, "mean_Å": 2.86}}, "charge_e": 0.79, "volume_Å³": 15.8, "moment_μB": 0.0, "atoms_near": "B -0.63 0.89 -2.15; B 1.92 1.22 1.07; Ru -1.82 -0.68 1.65; Ru 0.64 2.24 -1.19; Ru 1.42 -2.09 -1.04; B 0.06 -1.51 2.30; Ru 2.22 -0.81 1.47; Ru -2.30 -1.19 -1.03; Ru -0.66 -2.77 0.47; Ru 2.78 0.64 -0.82; B 1.87 -0.58 -2.39; Ru 0.08 2.63 1.69; Ru 0.11 0.39 3.24; B -1.40 2.50 -2.03"}, "at_the_top": {"neighbours": {"B": {"count": 1, "shortest_Å": 2.4, "mean_Å": 2.4}, "Ru": {"count": 6, "shortest_Å": 2.47, "mean_Å": 2.8}}, "charge_e": 0.84, "volume_Å³": 16.6, "moment_μB": 0.0, "atoms_near": "B 0.26 0.35 -2.36; Ru -1.11 -1.44 1.68; Ru 1.56 1.62 -1.24; Ru -1.64 -1.86 -1.05; Ru 0.79 2.02 1.63; B 2.52 0.61 0.84; B 0.95 -2.03 1.88; B -0.62 1.94 -2.15; Ru -1.64 0.95 2.43; Ru 0.80 -0.28 3.19; Ru -0.28 3.27 -0.48; B -3.07 1.33 0.63; Ru 0.05 -3.43 0.42; Ru -1.71 0.11 -3.00; Ru 2.93 -1.39 1.41; Ru 2.10 -2.71 -1.06"}, "moving_most_across_the_top": "the guest", "at_the_end": {"neighbours": {"B": {"count": 3, "shortest_Å": 2.49, "mean_Å": 2.53}, "Ru": {"count": 10, "shortest_Å": 2.65, "mean_Å": 2.9}}, "charge_e": 0.87, "volume_Å³": 15.4, "moment_μB": 0.0}, "jump_Å": 2.01, "neighbours_left_behind": 6, "other_atoms_that_moved_over_1_Å": [], "band": [[0.0, 0.0], [0.1, 0.04], [0.3, 0.23], [0.6, 0.45], [1.0, 0.55], [1.3, 0.46], [1.6, 0.35], [1.9, 0.24], [1.9, 0.22], [2.0, 0.15], [2.0, 0.12]], "moved_with_spin": false, "rise_in_the_cell's_pressure_from_start_to_top_GPa": 0.08, "estimated_change_at_a_relaxed_volume_eV": {"barrier": 0.0}}, "notes_on_the_results": {"doubts": ["At the start, a host atom lies over 1 Å from its place in the hop of the host's own atom.", "At the end, a host atom lies over 1 Å from its place in the hop of the host's own atom."]}}], "run_times": ["r²SCAN relaxations and elastic bands in our DFT code, for a hop into a vacancy, 4 runs (107 atoms): 33 to 49 s each on one H200.", "searches for lower electronic states, and single points in r²SCAN, PBEsol and RPBE, in our DFT code, 4 runs (107 atoms): 2,518 to 3,201 s each on 16 vCPUs (AMD EPYC, Intel Xeon).", "a search for paths on the learned potential PET-MAD-S 1.6, 4 runs (107 atoms): 56 to 659 s each on 4 vCPUs (Intel Xeon).", "r²SCAN relaxations and elastic bands in our DFT code, for a hop into a vacancy, 4 runs (107 atoms): 15 to 41 s each on one H100.", "searches for lower electronic states, and single points in r²SCAN, PBEsol and RPBE, in our DFT code, 9 runs (107 to 108 atoms): 31 to 109 s each on one H100.", "r²SCAN relaxations in our DFT code, of a guest on the host's site, 4 runs (108 atoms): 173 to 306 s each on 8 vCPUs (AMD EPYC 9755).", "r²SCAN relaxation of an element's crystal in our DFT code, 2 runs (2 atoms): 12 to 33 s each on 8 vCPUs (AMD EPYC).", "PBEsol relaxation of an element's crystal in our DFT code, 2 runs (2 atoms): 9 to 26 s each on 8 vCPUs (AMD EPYC).", "RPBE relaxation of an element's crystal in our DFT code, 2 runs (2 atoms): 8 to 28 s each on 8 vCPUs (AMD EPYC).", "searches for lower electronic states, and single points in r²SCAN, PBEsol and RPBE, in our DFT code, 2 runs (108 atoms): 33 to 41 s each on one H200."]}